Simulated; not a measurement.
{"formula": "LaGaSi", "space_group": "I4_1md", "property": "electric field gradients and quadrupole couplings", "method": {"name": "r²SCAN", "program": "dft", "known_error": "In our tests on 74 crystals, 83 quadrupole couplings of various elements lay typically 10% from the measured ones, and within 25% four times in five, though small ones can be far off."}, "notes": ["The gradients are for atoms at rest. Vzz is the tensor's principal value of largest size. A coupling is the size of eQVzz/h, for the isotope's tabulated quadrupole moment Q (Stone, IAEA, INDC(NDS)-0833, 2021)."], "caution": "Some of these results are doubtful; see the notes after them.", "structure": {"cell": {"a": 4.33, "c": 14.36}, "sites": [["La", "4a", 0, 0, 0], ["Ga", "4a", 0, 0, 0.417], ["Si", "4a", 0, 0, 0.5842]], "relaxed_in": "r²SCAN", "starting_structure": "a calculated one from the Materials Project"}, "values": {"sites": {"La": {"Vzz_1e21_V_per_m2": -1.75, "asymmetry": 0.89, "isotope": "139La", "quadrupole_coupling_size_MHz": 8.73, "highest_NQR_line_MHz": 1.71}, "Ga": {"Vzz_1e21_V_per_m2": -3.3, "asymmetry": 0.69, "Vzz_axis": "at right angles to c", "isotope": "69Ga", "quadrupole_coupling_size_MHz": 13.7, "highest_NQR_line_MHz": 7.35}, "Si": {"Vzz_1e21_V_per_m2": -2.97, "asymmetry": 0.55}}}, "ground_state": {"method": "r²SCAN", "program": "dft", "energy_above_hull_meV_per_atom": 0, "magnetic_order": "none"}, "notes_on_the_results": {"notes": ["By Löwdin's projections, Ga's p orbital along the axis of Vzz holds 0.90 electrons, and the two across it 0.72 each on average. These counts move charge from anions to cations, so they compare only between sites with like neighbours, and to about 0.03 electron. In our tests an imbalance of under 0.2 electron followed the gradient poorly.", "At La and Si, a coarser mesh of k-points may change the gradient by up to a quarter, or by 0.04 × 10²¹ V/m² where it is small.", "Where the asymmetry is near 1, Vzz's sign and axis say little."]}, "run_times": {"this_property": ["r²SCAN single point with electric field gradients (6 atoms, 3,087 k-points): 16 s on 16 vCPUs (AMD EPYC).", "r²SCAN single point with electric field gradients (6 atoms, 1,728 k-points): 31 s on 4 vCPUs (AMD EPYC).", "r²SCAN single point (6 atoms, 800 k-points): 22 s on 4 vCPUs (AMD EPYC).", "Together these used 7.8 vCPU-minutes."]}}